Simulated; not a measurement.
{"fragment": "H2O2", "formula": "H2O2", "covered_by": "Cl*, 6 in the cell, or 6.0 a nm²", "face": "Rh(111)", "about": "Part of a network of reactions for the thermal atomic layer deposition of Rh on itself. The slab was cut from the crystal at rev-vdW-DF2's lattice (a = 3.811 Å), and is 6.6 Å thick, with its lowest 50% of atoms held. In rev-vdW-DF2's tests of this slab with Cl, CO and an adatom, a finer k-mesh than the energies' moved an energy of adsorption by up to 0.01 eV (0.6%), a wider cell (where the site was the same) by 0.04 eV (2.1%), and more held layers by 0.06 eV (3.0%), where the percentages are of those energies' mean size. The clean slab has no moment in rev-vdW-DF2, but r²SCAN+rVV10 has a magnetic state that is 3 meV an atom lower, which isn't used.", "method": "Plane-wave PAW DFT in our DFT code. rev-vdW-DF2 made the structures and vibrations, from starts that learned potentials proposed, and r²SCAN+rVV10, optB88-vdW and RPBE are single points on those structures. optB88-vdW is close kin to rev-vdW-DF2, so their agreement shows little. RPBE has no dispersion, so it binds large fragments too weakly, to the slab and to each other. A star marks what is adsorbed. Energies are electronic, with no zero-point energy unless they say so. PET-MAD ran with D3 dispersion. The slab is Rh64, with its lowest 32 atoms held, in a cell of 1.01 nm² by 22.5 Å, with a dipole correction. Its k-mesh is 2×2 shifted for structures and 3×3 shifted for energies, which are extrapolated from a Gaussian smearing of 0.2 eV. Each energy had a search for lower electronic states. rev-vdW-DF2's also tested for a magnet, and the other methods have spin only where it found one. In a bond or a structure the slab's atoms are marked (s) and the layer's (l), and z is from the slab's highest atom under the layer alone. Atoms count as bonded within 1.22 times the sum of their covalent radii plus 0.1 Å, and hollows of different stacking aren't told apart. Wavenumbers are with the slab held still, so by the reduced mass the stretch of a bond to one of its atoms is too low, by up to about half where that atom is much the lighter. The layer is held still too, so the stretch of a heavy atom's bond to one of its light atoms can be several times too low. The layer's copies are spectators, and whatever the equation names is added to them. Every structure has that same count, which stay whole on the slab but are arranged anew, and its energy is taken against the layer alone, as its own search arranged it, which needn't be the lowest way. What is added can squeeze the spectators into the rest of a small cell, which can cost more than on a wide face at this coverage. Only a metal atom that is added, bare or in a complex, may bond to spectators, and not if one of its ligands is their like. Any other bond to one counts as another species, and so as another step. Whether such a layer would form, or last at a process's temperature, isn't tested here.", "the_layer_alone_in_rev-vdW-DF2": {"copies_by_their_bonds": {"Cl to 3 Rh": 4, "Cl to 2 Rh": 2}}, "known_errors": ["Against 9 binding energies of H, O and small molecules on Ru, Rh and Ir, derived from measurements, the mean absolute error was 0.33 eV (29% of the mean size) in rev-vdW-DF2, 0.49 (43%) in r²SCAN+rVV10, 0.33 (29%) in optB88-vdW and 0.29 (25%) in RPBE. In rev-vdW-DF2, all of them were too strong. RPBE's error is mostly that of NH₃ and two alkanes, which it binds too weakly or not at all. In rev-vdW-DF2, 7 differences between them of over 0.2 eV (0.61 on average) were 25% off, and 100% had the right sign. So rev-vdW-DF2 missed our pass mark (0.2 eV and 25%, with differences under 50% off and 85% right in sign). Trends between faces are barely tested. No measured case had a halogen, a precursor or a large ligand, or was on Mo or a compound.", "That check is of clean faces. Among spectators only two values were checked, water's binding among O on Ru and CO's barrier to burning among O on Rh (with 0.44 of a layer, against the measured 0.5), and the mean absolute error was 0.18 eV (20% of the mean size) in rev-vdW-DF2, 0.33 (37%) in r²SCAN+rVV10, 0.18 (21%) in optB88-vdW and 0.27 (30%) in RPBE. These are too few for a pass.", "A lower arrangement may exist. A fragment that is no step's reactant has seldom had such a start.", "Of 161 random states and tops on covered faces, a search twice as long from another seed found one lower by over 0.1 eV for 29 (18%), by 1.12 eV at most, and only a higher one for 25. It found one for 1 of the 2 that had none.", "In 14 random cases with no spin in the narrower cells, VASP's r²SCAN+rVV10 gave the saddles' heights over their two ends within 0.008 eV of this program's on average (1.0% of their mean size), and 0.04 eV at worst."], "search": "The learned potential PET-MAD relaxed 72 starts, and then 32 changes to the lowest. Some were set aside, as it broke up (3 starts). Another learned potential relaxed the lowest again. DFT relaxed 5 of the proposed structures.", "reaction": "H2O2(g) → H2O2*", "its_energy_eV": {"covered": {"rev-vdW-DF2": -0.65, "r²SCAN+rVV10": -0.84, "optB88-vdW": -0.74, "RPBE": -0.01, "range": "0.83 eV, 148% of their mean size (0.19 eV without RPBE)", "signs": "too near zero to tell"}, "clean": {"rev-vdW-DF2": -0.63, "r²SCAN+rVV10": -0.79, "optB88-vdW": -0.66, "RPBE": -0.07}}, "rise_from_the_clean_face_eV": {"rev-vdW-DF2": -0.02, "r²SCAN+rVV10": -0.05, "optB88-vdW": -0.08, "RPBE": 0.06, "range": "0.14 eV, of values near zero (0.06 eV without RPBE)", "signs": "differ, but only by RPBE's"}, "in_rev-vdW-DF2": {"bonded": "O to 1 Rh", "bonded_on_the_clean_face": "O to 1 Rh", "bonds_to_the_slab_Å": {"O1–Rh(s)": [2.18]}, "own_bonds_Å": {"O1–H2": 0.99, "O1–O3": 1.49, "O3–H4": 0.98}, "bader_charge_e": 0.03, "bader_charges_e": {"O1": -0.59, "H2": 0.59, "O3": -0.53, "H4": 0.56}, "work_function_eV": {"the_layer_alone": 5.45, "with_it": 5.27}, "wavenumbers_cm-1": "63 78 117 149 265 305 463 701 1177 1393 3483 3497", "to_the_nearest_spectators_Å": ["H4–Cl(l) 2.55", "H2–Cl(l) 2.59", "H2–Cl(l) 3.44"], "structure_Å": "O1 0.00 0.00 2.16; H2 0.40 -0.83 2.50; O3 0.55 1.00 3.12; H4 -0.24 1.59 3.15; Rh(s) 0.35 0.22 0.01; Cl(l) -2.27 2.64 2.02; Cl(l) -0.38 -3.25 2.02; Cl(l) 3.12 -2.82 1.85"}, "doubts": ["Some of these results are doubtful; see the notes after them."], "notes_on_the_results": {"doubts": ["In rev-vdW-DF2 2 of 5 starts of H2O2* didn't stay as they were. The lowest of those became 2 OH*, 1.69 eV below the given state, which may be short-lived.", "In rev-vdW-DF2 1 of 3 starts of H2O2* on the clean face didn't stay as they were. The lowest of those became 2 OH*, 2.79 eV below the given state, which may be short-lived."]}, "run_times": ["a search for a fragment's layers with the learned potential PET-MAD (80 atoms): 1,320 s on 16 vCPUs (AMD EPYC).", "anneals by molecular dynamics, and relaxations with a learned potential, and not DFT (70 atoms): 82 s on one shared H100.", "relaxations with a learned potential, and not DFT, 2 runs (70 to 74 atoms): 1 s each on one shared H100.", "rev-vdW-DF2 relaxation of a slab in our DFT code, 9 runs (70 to 74 atoms): 43 to 324 s each on 16 vCPUs (AMD EPYC, Intel Xeon).", "rev-vdW-DF2 single point on a slab in our DFT code, with a search for lower electronic states, 3 runs (70 to 74 atoms): 22 to 364 s each on 16 vCPUs (AMD EPYC, Intel Xeon).", "a search for a fragment's poses with the learned potential PET-MAD (68 atoms): 229 s on 16 vCPUs (AMD EPYC).", "a search for a fragment's poses among spectators with the learned potential PET-MAD (74 atoms): 529 s on 16 vCPUs (Intel Xeon).", "r²SCAN+rVV10 single point on a slab in our DFT code, with a search for lower electronic states, 2 runs (70 to 74 atoms): 106 to 135 s each on 16 vCPUs (AMD EPYC).", "optB88-vdW single point on a slab in our DFT code, with a search for lower electronic states, 2 runs (70 to 74 atoms): 40 to 59 s each on 16 vCPUs (AMD EPYC).", "RPBE single point on a slab in our DFT code, with a search for lower electronic states, 2 runs (70 to 74 atoms): 27 to 100 s each on 16 vCPUs (AMD EPYC, Intel Xeon).", "rev-vdW-DF2 force constants of an adsorbate by finite differences in our DFT code (74 atoms): 657 s on 16 vCPUs (Intel Xeon)."]}